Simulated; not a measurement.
{"formula": "La2MgBi5", "space_group": "Cmmm", "property": "optical response and colour of a metal", "method": {"name": "r²SCAN+rVV10", "program": "dft", "known_error": "In our tests on 21 metals, its reflectance near 633 nm missed the measured one by 4 percentage points in the median, but by 19 to 28 in copper, TiN and AuAl₂, and in an earlier test by 38 in VN."}, "notes": ["The spectrum is that of independent particles, without local fields or spin–orbit coupling. The free electrons' damping isn't calculated, but taken as 0.1 eV. The transitions between bands are smeared by 0.1 eV, and their lifetimes, which would smooth peaks and dips, are left out.", "A reflectance is a flat surface's at normal incidence, and the colour is that of its mirror reflection in daylight. They and ε are means over polarisations. The film is free-standing and has that mean ε, and the sunlight is AM1.5G. The sphere is far smaller than the wavelength, and a value for a range is a mean over photon energy.", "r²SCAN+rVV10 misplaces the f levels of La, so the transitions from or to them are unreliable.", "The lowest plasmon is taken as the first energy at which ε₁ rises through zero with an ε₂ under 2, or under 5 if that zero is sharp. The strongest peak of energy loss can lie far higher. Over 8 eV ε₁ often grazes zero, so the plasmon can be many eV wide, and another zero could have counted. Its energy hasn't been tested against measurement."], "structure": {"cell": {"a": 9.176, "b": 10.303, "c": 5.087}, "sites": [["La", "4i", 0, 0.2166, 0], ["Mg", "2c", 0.5, 0, 0.5], ["Bi", "2d", 0, 0, 0.5], ["Bi", "4f", 0.25, 0.25, 0.5], ["Bi", "4g", 0.2876, 0, 0]], "relaxed_in": "r²SCAN+rVV10", "starting_structure": "a calculated one from the Alexandria database"}, "values": {"unscreened_plasma_energy_of_free_electrons_eV": 4.64, "least_unscreened_plasma_energy_over_polarisations_eV": 3.94, "polarisation_of_plasmon_and_onset": "along c", "lowest_plasmon_eV": 14.18, "interband_onset_eV": null, "reflectance_percent": {"450 nm": 59, "550 nm": 60, "633 nm": 61, "650 nm": 61}, "permittivity_at_633_nm": {"ε1": -5.9, "ε2": 22}, "interband_ε2": {"0.5 eV": 101, "0.75 eV": 56, "1 eV": 38, "1.25 eV": 28, "1.5 eV": 25, "2 eV": 22, "3 eV": 14, "5 eV": 6.3}, "plasmonic_quality_−ε1/ε2_at_633_nm": 0.26, "colour_CIELAB": {"L*": 82, "a*": 0, "b*": 1, "C*": 1}, "sunlight_absorbed_by_an_opaque_piece_percent": 34, "daylight_through_a_10_nm_film_percent": 21, "width_of_hyperbolic_range_eV": 0.0, "absorption_of_a_small_sphere_in_water_um2_per_um3": {"400 to 700 nm": 15, "700 to 1350 nm": 4.7}, "mean_interband_ε2_from_800_to_2500_nm": 45}, "ground_state": {"method": "r²SCAN+rVV10", "program": "dft", "energy_above_hull_meV_per_atom": 74, "magnetic_order": "none"}, "notes_on_the_results": {"notes": ["The free electrons' plasma energy is 4.64 eV (3.9 along a, 4.7 along b and 5.2 along c). The plasmon is given for light polarised along c, where the crystal conducts best. With the transitions between bands, the lowest plasmon lies at 14.18 eV, where that polarisation's ε₁ rises through zero and ε₂, with the free electrons' part, is 0.45.", "For light polarised along c, the ε₂ of the transitions between bands is already over 1 at 0.3 eV, the lowest energy that is looked at, so no onset is given. A clear window, in which it stays under 1 just above the plasmon, is looked for only where the plasmon lies under 5 eV.", "At 633 nm, depending on the polarisation, it reflects 59% along a, 66% along b and 58% along c, a contrast of 8 points.", "The absorption of a small sphere of it in water has no strong, clear peak between 0.5 and 5 eV, but rises to 85 μm² per μm³ by 5 eV. The sphere's plasmon needs ε₁ near −3.5 and a small ε₂.", "From 1.36 eV to 1.48 eV, ε₁ is negative for one polarisation and positive for another. But to count as hyperbolic it has to be larger in size than ε₂ in both, and no such range is 0.05 eV wide. Within that stretch it comes nearest at 1.44 eV, where ε is 0.84 + 30i along a, −21 + 31i along b and −9.3 + 18i along c."]}, "run_times": {"this_property": ["r²SCAN+rVV10 single point with independent-particle optics (8 atoms, 250 k-points, 145 bands, k·p interpolation between the k-points): 2.1 min on 4 vCPUs (AMD EPYC)."]}}